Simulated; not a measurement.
{"formula": "SrMg5Pd2", "space_group": "Immm", "property": "orbital make-up of the electronic states", "method": {"name": "r²SCAN, with Löwdin's projections of the states", "program": "our DFT code", "known_error": "In our tests on 61 crystals, our DFT code and VASP agreed within 0.05 eV on a centre and 1 point on a share nine times in ten, but another choice of orbitals often changes a share by 10 to 60% of itself, and typically moves a centre by 0.1 eV, or by 0.3 for an early metal's d and 0.7 for a metal's p."}, "notes": ["Our DFT code projects the states on free atoms' orbitals, made orthogonal by Löwdin's method, and our own script averages over energy, so counts and shares are approximate.", "A shell's centre is the mean energy of the middle 80% of its filled states, over all its element's atoms, and its marks are the means around their 10% and 90% points. Its count includes its share of the bonds, so a formally empty shell has one too.", "Energies are from the Fermi level, and states are counted down to −12 eV. A shell may have gaps between its marks, so its centre is a mean and needn't be a level. Weight in a distant band can pull a mark far out, and the centre too.", "Densities of states are of both spins, and are converged to about 5%, except beside narrow peaks and in dips. Those at the Fermi level are averaged over about 0.1 eV, so beside a steep edge they take in its tail.", "The empty d shell of Sr is projected on for the shares, and not for the counts.", "The d shell of Sr is wide enough to take in part of the neighbours' states, so its weight at the Fermi level can be too high."], "caution": "Some of these results are doubtful; see the notes after them.", "values": {"filled_shells": {"Pd 4d": {"electrons_per_atom": 9.7, "centre_eV": -3.23, "lower_mark_eV": -3.8, "upper_mark_eV": -2.6}}, "states_at_the_fermi_level_per_eV_per_atom": 0.54, "mean_states_per_eV_per_atom_in_ranges_from_the_fermi_level": {"−1.5 to 0 eV": 0.38, "−0.3 to 0 eV": 0.45, "0 to 0.3 eV": 0.49, "0 to 1.5 eV": 0.47}, "shares_at_the_fermi_level_percent": {"Sr 4d": 22, "Pd 4d": 6, "the rest": 72}, "states_at_the_fermi_level_per_eV_per_atom_of_its_element": {"Sr 4d": 0.96, "Pd 4d": 0.13}}, "structure": {"cell": {"a": 4.338, "b": 8.17, "c": 10.343}, "sites": [["Sr", "2a", 0, 0, 0], ["Mg", "2d", 0.5, 0, 0.5], ["Mg", "8l", 0, 0.1841, 0.3348], ["Pd", "4j", 0.5, 0, 0.2485]], "relaxed_in": "r²SCAN", "starting_structure": "a calculated one from the Alexandria database"}, "ground_state": {"method": "r²SCAN", "program": "our DFT code", "energy_above_hull_meV_per_atom": 12, "magnetic_order": "none"}, "notes_on_the_results": {"notes": ["Within 1.5 eV of the Fermi level the density of states, per eV and atom and averaged over about 0.1 eV, is highest (0.54) at the Fermi level. Within 1.5 eV of the Fermi level it is lowest (0.29) at −1.00 eV.", "The rest of the states lies in shells that aren't named, such as most elements' outer s, or in no orbital, as between the atoms. At the Fermi level it is so large that the named shells are a poor description. Most metals' empty p shells aren't projected on, so their neighbours' counts and shares take in part of that weight."]}, "run_times": {"this_property": ["Our DFT code, r²SCAN single point with density of states, 2 runs (8 atoms, 9×9×9 k-mesh, 17×17×17 k-mesh for the density of states): 35 to 39 s each on 16 vCPUs (AMD EPYC).", "Of these, the runs added for the analysis of the shells (methods run: r²SCAN) used 9.3 vCPU-minutes.", "Of these, the runs added for the analysis of the Fermi level (methods run: r²SCAN) used 10 vCPU-minutes.", "A calculation may also rest on runs that weren't added for it."]}}